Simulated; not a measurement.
{"formula": "Rb2Cr2O7", "space_group": "P-1", "property": "effective masses", "method": {"name": "r²SCAN without spin–orbit coupling or phonons, as the bare bands' conductivity masses, averaged over each edge's carriers at 300 K", "program": "The DFT code and BoltzTraP2 26.3.1"}, "notes": ["A carrier's mass is the harmonic mean over directions.", "The distance to the next band is the least at one k-point, among the states within 0.1 eV of the edge.", "Values are capped at 50 mₑ. A heavier mass is only rough, and the interpolation's noise can make it far too light.", "Coordinates of k are in the reciprocal axes of the conventional cell.", "The remaining notes are on the crystal's structure and ground state.", "In a chromate or an alkali metal's vanadate, the gap in r²SCAN can be too wide, as four were by 15 to 23% in our tests."], "caution": "Some of these results are doubtful; see the notes after them.", "structure": {"cell": {"a": 7.418, "b": 7.632, "c": 7.818, "alpha": 107.96, "beta": 92.58, "gamma": 109.47}, "sites": [["Rb", "2i", 0.117, 0.0006, 0.2512], ["Rb", "2i", 0.3088, 0.5932, 0.7376], ["Cr", "2i", 0.201, 0.512, 0.2395], ["Cr", "2i", 0.4194, 0.1368, 0.7837], ["O", "2i", 0.0287, 0.3325, 0.0902], ["O", "2i", 0.1113, 0.6549, 0.3745], ["O", "2i", 0.2675, 0.1684, 0.6528], ["O", "2i", 0.3123, 0.4256, 0.3547], ["O", "2i", 0.3242, 0.0952, 0.9548], ["O", "2i", 0.3687, 0.6451, 0.1279], ["O", "2i", 0.4806, 0.9564, 0.6746]], "relaxed_in": "r²SCAN", "starting_structure": "a measured one from the Crystallography Open Database"}, "values": {"electron_mass_mₑ": 15, "electron_masses_by_direction_mₑ": {"at 4° from [110]": 6.6, "at 4° from [1−10]": 38, "at 3° from the normal to the ab plane": "over 50"}, "electron_density_of_states_mass_mₑ": 16, "effective_density_of_conduction_states_at_300_K_per_cm3": 1.7e+21, "conduction_bottom_at": "near k = (0.31, 0.21, −0.05)", "distance_to_the_next_conduction_band_eV": 0.0, "hole_mass_mₑ": 13, "hole_masses_by_direction_mₑ": {"at 3° from c": 5.3, "at 16° from [1−10]": 38, "at 21° from [110]": "over 50"}, "hole_density_of_states_mass_mₑ": 13, "effective_density_of_valence_states_at_300_K_per_cm3": 1.2e+21, "valence_top_at": "zone-boundary point k = (0, 0, 0.5)", "distance_to_the_next_valence_band_eV": 0.01}, "ground_state": {"method": "r²SCAN", "program": "dft", "energy_above_hull_meV_per_atom": 0, "magnetic_order": "none"}, "notes_on_the_results": {"notes": ["Electrons, whose edge lies at a point near k = (0.31, 0.21, −0.05): 6.62 mₑ at 4° from [110], 37.8 at 4° from [1−10] and 60 at 3° from the normal to the ab plane, with a harmonic mean of 15.4. Their density-of-states mass, with all bands and valleys, is 16.3 mₑ. At the edge's own wavevector, the next band lies 0.08 eV higher. Among the states within 0.1 eV of the edge, that vertical distance falls to zero.", "Holes, whose edge lies at the zone-boundary point k = (0, 0, 0.5): 5.32 mₑ at 3° from c, 38.2 at 16° from [1−10] and 87 at 21° from [110], with a harmonic mean of 13.3. Their density-of-states mass, with all bands and valleys, is 13.0 mₑ. At the edge's own wavevector, the next band lies 0.18 eV lower. Among the states within 0.1 eV of the edge, that vertical distance falls to about 0.01 eV."], "on_the_method": {"known_error": "We have no test on bands as narrow as its electrons' and holes', whose masses depend strongly on the functional, and whose real carriers often hop as small polarons."}}, "run_times": {"this_property": ["r²SCAN single point with band energies, 4 runs (22 atoms, 3×3×3 k-mesh): from 14 s (bands at 76 k-points) to 31 s (bands at 320 k-points) on 16 vCPUs (AMD EPYC), summing to 89 s.", "r²SCAN single point with band energies (22 atoms, 3×3×3 k-mesh, bands at 1 k-point): 12 s on 4 vCPUs (AMD EPYC).", "BoltzTraP2, band interpolation and Boltzmann transport (22 atoms, 12 bands, 326 irreducible k-points): 3 s on 4 vCPUs (AMD EPYC).", "Together these used 25 vCPU-minutes."]}}